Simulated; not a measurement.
{"formula": "Ca2NiPoO6", "space_group": "P2_1/c", "property": "band gap", "method": {"name": "HSE06, without phonons or spin–orbit coupling, but for the values that name the coupling", "program": "dft", "known_error": "In our tests on 44 magnetic insulators of 3d metals, HSE06 missed the measured gap, mostly an edge of absorption, by 0.7 eV on average, and was usually too wide."}, "notes": ["Whether the gap is direct is judged in the zone of the magnetic cell, which is twice as large as the crystal's primitive cell and folds its bands.", "That is with the moments along c, and is only an estimate, since a magnet's band edges may be other states in the two methods.", "The remaining notes are on the crystal's structure and ground state.", "Nearly all the compounds of Po from which the hull is built are copies of like elements' compounds, so a missing competing phase is likelier than usual.", "r²SCAN+U can choose the wrong magnetic order, or give one to a crystal that really has none."], "values": {"band_gap_eV": 1.98, "gap_type": "direct", "least_direct_gap_eV": 1.98, "band_gap_with_spin_orbit_eV": 2.0, "sizes_of_the_largest_moments_within_atomic_spheres_μB": {"Ni": 1.7}}, "structure": {"cell": {"a": 5.505, "b": 5.694, "c": 9.528, "beta": 124.44}, "sites": [["Ca", "4e", 0.2301, 0.0583, 0.7471], ["Ni", "2a", 0, 0, 0], ["Po", "2d", 0.5, 0, 0.5], ["O", "4e", 0.1472, 0.1987, 0.4482], ["O", "4e", 0.2472, 0.7046, 0.4426], ["O", "4e", 0.3571, 0.04, 0.2507]], "relaxed_in": "r²SCAN+U (U = 2.4 eV on Ni)", "starting_structure": "a guess, made by putting other elements into another crystal's structure, with its cell estimated from like compounds, by learned potentials and a fit to DFT's volumes"}, "ground_state": {"method": "r²SCAN+U", "program": "dft", "energy_above_hull_meV_per_atom": 17, "band_gap_eV": 1.29, "band_gap_with_spin_orbit_eV": 1.31, "magnetic_order": "antiferromagnetic"}, "notes_on_the_results": {"notes": ["The gap with spin–orbit coupling is HSE06's, plus the 0.02 eV that the coupling adds to the gap in r²SCAN+U on this structure."]}, "run_times": {"this_property": ["HSE06 single point (40 atoms, 16 k-points, spin-polarised): 79 s on 32 vCPUs (Intel Xeon)."]}}